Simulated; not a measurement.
{"formula": "AgGaS2", "space_group": "I-42d", "property": "phonon spectrum", "method": {"name": "harmonic phonons by finite displacements in r²SCAN", "program": "The DFT code for the forces and phonopy 4.13 for the interpolation, with our own scripts for the force constants and sums", "known_error": "In our tests of r²SCAN on insulators without moments, the highest optical frequency at Γ, without any longitudinal shift, was typically 1.3% from the measured one (91 crystals) and the entropy at 298 K 1.2% (62), with nine in ten within about 6 and 4%, but one soft polar mode was 30% too low."}, "notes": ["The force constants are from frozen waves at 4 distinct wavevectors, on a superlattice that is at least 11 Å across.", "The LO–TO splitting is from Born charges and ε∞ found by perturbation theory with r²SCAN.", "The optical frequencies at Γ are without the shift of the longitudinal modes.", "The sums over the modes are given whether or not the crystal survives to each temperature, and leave out anharmonicity and thermal expansion.", "An instability between the calculated wavevectors could be missed, as could a weak one to a uniform strain.", "The Debye temperature is that of a Debye spectrum with the same mean frequency, and can lie far from the usual one, which rests on the sound waves.", "The dispersion's lines are in the reciprocal axes of the conventional cell, and run from Γ up to the wave that doubles the primitive cell. A point with * is interpolated, which is least sure for the lowest branches, and can make a real mode imaginary. At ζ = 0 the longitudinal modes have their shift for that direction.", "Wavevectors q are in the reciprocal axes of the conventional cell.", "The remaining notes are on the crystal's structure and ground state.", "r²SCAN puts Cu's and Ag's filled d levels too high, so such a compound's gap is typically 0.6 to 1.1 eV too narrow, and can close."], "structure": {"cell": {"a": 5.756, "c": 10.392}, "sites": [["Ag", "4a", 0, 0, 0], ["Ga", "4b", 0, 0, 0.5], ["S", "8d", 0.2893, 0.25, 0.125]], "relaxed_in": "r²SCAN", "starting_structure": "a calculated one from the Materials Project"}, "values": {"has_imaginary_modes": false, "highest_frequency_cm-1": 389, "optical_frequencies_at_gamma_cm-1": [34, 34, 56, 64, 97, 97, 157, 157, 189, 205, 218, 218, 243, 289, 314, 314, 327, 356, 357, 359, 359], "highest_longitudinal_frequency_at_gamma_cm-1": 389, "frequencies_at_zone_boundary_cm-1": {"q = (1/2, 0, 1/2)": [34, 40, 49, 55, 63, 70, 86, 97, 121, 143, 157, 167, 198, 220, 229, 236, 288, 314, 328, 338, 352, 359, 368, 371], "q = (0, 0, 1)": [35, 35, 51, 51, 56, 56, 89, 89, 137, 137, 163, 163, 214, 214, 227, 227, 309, 309, 330, 330, 352, 352, 375, 375], "q = (1/2, 1/2, 0)": [39, 39, 46, 46, 51, 51, 91, 91, 134, 134, 171, 171, 211, 211, 230, 230, 299, 299, 333, 333, 352, 352, 369, 369]}, "dispersion_cm-1": {"(ζ, 0, 0)": {"ζ = 0": [0, 0, 0, 34, 35, 56, 64, 97, 97, 157, 159, 189, 205, 218, 224, 243, 289, 314, 327, 339, 356, 357, 359, 379], "ζ = 1/4*": [26, 32, 38, 43, 55, 63, 71, 95, 97, 151, 158, 183, 202, 223, 225, 239, 288, 313, 327, 341, 352, 361, 361, 376], "ζ = 1/2*": [39, 44, 46, 52, 65, 71, 85, 98, 115, 140, 156, 173, 196, 225, 226, 236, 290, 311, 328, 343, 350, 359, 368, 370], "ζ = 3/4*": [38, 44, 51, 51, 56, 62, 89, 95, 134, 137, 159, 166, 200, 217, 226, 236, 299, 309, 329, 338, 351, 355, 371, 373], "ζ = 1": [35, 35, 51, 51, 56, 56, 89, 89, 137, 137, 163, 163, 214, 214, 227, 227, 309, 309, 330, 330, 352, 352, 375, 375]}, "(ζ, ζ, 0)": {"ζ = 0": [0, 0, 0, 34, 35, 56, 64, 97, 97, 157, 159, 189, 205, 218, 224, 243, 289, 314, 327, 339, 356, 357, 359, 379], "ζ = 1/8*": [21, 21, 37, 39, 44, 58, 68, 95, 97, 155, 158, 185, 204, 219, 226, 240, 288, 313, 328, 339, 355, 358, 360, 378], "ζ = 1/4*": [32, 36, 42, 42, 63, 69, 82, 95, 98, 147, 158, 179, 203, 221, 230, 234, 288, 310, 329, 339, 352, 358, 362, 376], "ζ = 3/8*": [39, 41, 42, 44, 58, 61, 89, 92, 120, 140, 164, 174, 204, 220, 229, 231, 291, 305, 330, 336, 351, 355, 365, 372], "ζ = 1/2": [39, 39, 46, 46, 51, 51, 91, 91, 134, 134, 171, 171, 211, 211, 230, 230, 299, 299, 333, 333, 352, 352, 369, 369]}, "(0, 0, ζ)": {"ζ = 0": [0, 0, 0, 34, 34, 56, 64, 97, 97, 157, 157, 189, 218, 218, 230, 243, 289, 314, 314, 327, 357, 359, 359, 389], "ζ = 1/4*": [14, 14, 33, 37, 37, 56, 67, 96, 96, 158, 158, 185, 218, 218, 229, 241, 291, 316, 316, 325, 358, 358, 359, 388], "ζ = 1/2*": [26, 26, 43, 43, 48, 54, 84, 93, 93, 161, 161, 175, 216, 216, 227, 236, 295, 321, 322, 322, 356, 356, 364, 385], "ζ = 3/4*": [33, 33, 50, 52, 52, 52, 91, 91, 112, 158, 163, 163, 214, 214, 226, 231, 302, 315, 327, 327, 354, 354, 369, 380], "ζ = 1": [35, 35, 51, 51, 56, 56, 89, 89, 137, 137, 163, 163, 214, 214, 227, 227, 309, 309, 330, 330, 352, 352, 375, 375]}}, "density_of_states": {"bin_width_cm-1": 20, "percent_of_modes": [0, 7, 14, 4, 9, 1, 3, 5, 6, 1, 6, 9, 0, 0, 4, 4, 8, 9, 8, 0]}, "mean_frequency_cm-1": 194, "mean_frequency_by_element_cm-1": {"Ag": 69, "Ga": 180, "S": 264}, "debye_temperature_of_the_mean_frequency_K": 373, "widest_gap_cm-1": 45, "branch_groups": [{"branches": 12, "range_cm-1": [0, 189], "kinetic_energy_percent": {"Ag": 47, "Ga": 35, "S": 17}}, {"branches": 4, "range_cm-1": [195, 243], "kinetic_energy_percent": {"S": 87}}, {"branches": 4, "range_cm-1": [288, 343], "kinetic_energy_percent": {"S": 78, "Ga": 22}}, {"branches": 4, "range_cm-1": [350, 389], "kinetic_energy_percent": {"S": 83, "Ga": 17}}], "zero_point_energy_meV_per_atom": 36.1, "vibrational_free_energy_meV_per_atom": {"50 K": 35, "100 K": 30, "200 K": 9, "298 K": -21, "600 K": -157, "1000 K": -396}, "vibrational_entropy_J_per_K_mol_atoms": {"50 K": 5.9, "100 K": 13.5, "200 K": 25.6, "298 K": 34.3, "600 K": 50.8, "1000 K": 63.4}, "isochoric_heat_capacity_J_per_K_mol_atoms": {"50 K": 8.0, "100 K": 14.1, "200 K": 20.5, "298 K": 22.7, "600 K": 24.3, "1000 K": 24.7}, "isochoric_specific_heat_at_298_K_J_per_g_K": 0.376, "mean_on_site_force_constant_N_per_m": {"Ag": 46, "Ga": 177, "S": 148}, "rms_displacement_along_one_axis_at_298_K_Å": {"Ag": 0.167, "Ga": 0.104, "S": 0.113}, "rms_displacement_along_one_axis_at_0_K_Å": {"Ag": 0.055, "Ga": 0.044, "S": 0.052}, "rms_displacement_by_axis_at_298_K_Å": {"Ag": {"c": 0.176, "perpendicular to c": 0.162}, "Ga": {"c": 0.105, "perpendicular to c": 0.104}, "S": {"c": 0.121, "perpendicular to c": 0.108}}}, "measured": ["The measured highest zone-centre phonon that isn't an LO mode is 368 cm⁻¹, a transverse E mode (quoted by Yang et al., Materials, 2018).", "A measured frequency includes anharmonicity, which a harmonic one leaves out, and a mode that the measurement doesn't see can lie higher.", "Measured: Debye temperature 255 K.", "Measured: Debye temperature 255 K (T → 0 K).", "Measured: heat capacity 97.6 J/(mol K) (292 K).", "Measured: highest zone-centre phonon 368.3 cm⁻¹ (E(TO) mode).", "Measured: standard entropy 145.1 J/(mol K), or 36.27 J/(K·mol of atoms) (298 K, EMF).", "Measured: standard entropy 145.1 J/(mol K) (298 K, EMF)."], "ground_state": {"method": "r²SCAN", "program": "dft", "energy_above_hull_meV_per_atom": 0, "magnetic_order": "none"}, "notes_on_the_results": {"notes": ["The zone's boundary is listed only where a wave doubles the cell. The softest mode there has 69% of its kinetic energy on Ag, 16% on S and 15% on Ga. Ag moves furthest.", "The remaining notes are on the crystal's structure and ground state.", "The crystal's relaxation began in space group Cc with 8 atoms in the primitive cell, and ended within 0.03 Å of the higher symmetry of space group I-42d."]}, "run_times": {"this_property": ["r²SCAN single point, 9 runs (8 atoms, 128 k-points): 12 to 24 s each on 4 vCPUs, summing to 3.1 min.", "r²SCAN single point, 22 runs (16 atoms, 64 k-points): 9 to 14 s each on 16 vCPUs (AMD EPYC), summing to 4.1 min.", "r²SCAN DFPT permittivity and Born charges with their ground state (8 atoms, 100 k-points, 100-point k-mesh for the density and further k-points of its own for the field's response): 32 s on 16 vCPUs (AMD EPYC).", "phonopy, phonon spectrum and thermal properties from given force constants (8 atoms): 3 s on 4 vCPUs (AMD EPYC).", "phonopy, phonon density of states from given force constants (8 atoms): 3 s on 4 vCPUs (AMD EPYC).", "phonopy, phonon dispersion from given force constants (8 atoms): 2 s on 4 vCPUs (AMD EPYC).", "Together these used 87 vCPU-minutes."]}}